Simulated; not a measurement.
{"formula": "Cu2HfTe2Se", "space_group": "C2/m", "property": "point defect", "of": {"defect": "Al on Hf's site"}, "method": {"name": "r²SCAN supercell at one k-point, searched from several starting structures in PBEsol, corrected for its size, and set against HSE06's band edges", "program": "VASP 6.6.1, with our DFT code for the band edges and the permittivity, and pydefect 0.10.1 for the correction", "known_error": "Twenty-four acceptors' levels were 0.26 eV from measured ones on average, and mostly too deep; formation energies were 0.5 eV off for Schottky and Frenkel pairs, nearly all in halides, and a like calculation of neutral oxygen vacancies was 0.8 eV off."}, "notes": ["Charges from +1 to −1 were calculated, in a supercell of 48 atoms whose images lie 10.8 Å apart. There, at one mean-value k-point, away from Γ, VASP relaxed eight defect structures with PBEsol, and then, with r²SCAN, the best at each charge that the defect held. A relaxation stops, often at its first step in the second functional, once it is predicted to gain under 4 meV more in the first or 8 meV in the second, and that gain is counted. One that runs out of steps may have up to 50 meV left. The size correction (after Kumagai and Oba) uses a static permittivity of 11 to 20 by axis.", "Only the nearest neighbours are listed, so longer bonds may be left out.", "The remaining notes are on the crystal's structure and ground state.", "r²SCAN puts Cu's and Ag's filled d levels too high, so such a compound's gap is typically 0.6 to 1.1 eV too narrow, and can close."], "structure": {"cell": {"a": 19.885, "b": 4.021, "c": 7.238, "beta": 98.39}, "sites": [["Cu", "4i", 0.0451, 0, 0.1569], ["Cu", "4i", 0.287, 0, 0.5761], ["Hf", "4i", 0.3579, 0, 0.9488], ["Te", "4i", 0.2498, 0, 0.2166], ["Te", "4i", 0.419, 0, 0.6294], ["Se", "4i", 0.083, 0, 0.854]], "relaxed_in": "r²SCAN", "starting_structure": "a calculated one from the Open Quantum Materials Database"}, "values": {"host_band_gap_eV": 0.89, "stable_charges": [0, -1], "transition_levels": [{"charges": "0/-1", "above_valence_band_eV": 0.02, "below_conduction_band_eV": 0.86, "kind": "shallow acceptor"}], "formation_energy_with_fermi_level_at_valence_band_top_eV": {"0": 1.05, "-1": 1.07}, "formation_energy_with_fermi_level_in_mid_gap_eV": 0.63, "growth_for_these_energies": {"favours_the_defect": "most", "chemical_potentials_from_elements_at_0_K_eV": {"Al": -1.25, "Hf": -2.68}, "in_equilibrium_with": ["the phases into which the crystal would decompose, in its place", "elemental Cu", "solid Cu₇Te₄ from OQMD", "solid Cu₂HfTe₃ from the Materials Project", "solid CuAlTe₂ from the Materials Project"]}}, "ground_state": {"method": "r²SCAN", "program": "our DFT code", "energy_above_hull_meV_per_atom": 14, "magnetic_order": "none"}, "notes_on_the_results": {"notes": ["Aligned by the mean electrostatic potential, HSE06's valence-band top lies 0.31 eV below r²SCAN's, and its conduction-band bottom 0.09 eV above r²SCAN's, whose gap is 0.49 eV with the supercell's settings. These values leave out spin–orbit coupling, which narrows the ground state's gap by 0.09 eV. Unless it is said below, a deep level stays put while those edges move, so its depth changes by that edge's shift.", "The level (0/−1) is shallow: no deeper state of its hole was found by a search that began in PBEsol, and a hydrogen-like model with a calculated band mass of 0.35 free-electron masses binds it by roughly 0.024 eV.", "At a charge of −1, it has 2 Se at 2.52 Å, 3 Cu at 2.64 to 3.01 Å and 4 Te at 2.66 to 3.22 Å, where Hf had 2 Se at 2.64 Å, 4 Te at 2.76 to 3.10 Å and 3 Cu at 2.86 to 2.96 Å.", "These energies put the crystal 14 meV per atom above its competing phases of other formulas, which is within the functional's error, so it is taken as level with them, which narrows the chemical potentials' range or fixes them."]}, "run_times": {"this_property": ["Our DFT code, r²SCAN single point (12 atoms, 36 k-points): 14 s on 4 vCPUs (AMD EPYC).", "Our DFT code, HSE06 single point with band energies (12 atoms, 64 k-points, bands at 4 k-points): 6.8 min on 16 vCPUs (AMD EPYC).", "Our DFT code, HSE06 single point (12 atoms, 64 k-points): 3.2 min on 16 vCPUs (AMD EPYC).", "Our DFT code, r²SCAN single point with band energies (12 atoms, 80 k-points, bands at 4 k-points): 19 s on 4 vCPUs (AMD EPYC).", "Our DFT code, r²SCAN DFPT Γ-point phonons, permittivity and Born charges with their ground state (12 atoms, 135 k-points, 375-point k-mesh for the density and further k-points of its own for the field's response): 5.8 min on 16 vCPUs (AMD EPYC).", "pydefect, finite-size charge corrections, 7 runs: 2 s each on 4 vCPUs (Intel Xeon), summing to 14 s.", "Its runs, timed or not, include those on the perfect crystal, and any on an element, but not those behind its hull of competing phases."]}}